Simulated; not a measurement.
{"formula": "CsSbF6", "space_group": "R-3", "property": "orbital make-up of the electronic states", "method": {"name": "r²SCAN, with Löwdin's projections of the states", "program": "our DFT code", "known_error": "In our tests on 61 crystals, our DFT code and VASP agreed within 0.05 eV on a centre and 1 point on a share nine times in ten, but another choice of orbitals often changes a share by 10 to 60% of itself, and typically moves a centre by 0.1 eV, or by 0.3 for an early metal's d and 0.7 for a metal's p."}, "notes": ["Our DFT code projects the states on free atoms' orbitals, made orthogonal by Löwdin's method, and our own script averages over energy, so counts and shares are approximate.", "A shell's centre is the mean energy of the middle 80% of its filled states, over all its element's atoms, and its marks are the means around their 10% and 90% points. Its count includes its share of the bonds, so a formally empty shell has one too.", "What a shell has below the lowest energy that is counted, as in the 2s bands of N, O and F, is left out, so its count can be short.", "Energies are from the valence-band top, and states are counted down to −12 eV, or −17 for Cs 5p and Sb 5s. A shell may have gaps between its marks, so its centre is a mean and needn't be a level. Weight in a distant band can pull a mark far out, and the centre too.", "The shares of the highest filled and the lowest empty state are means over any states that are degenerate with them. Those within 0.3 eV can differ, since a flatter band nearby can outweigh that state.", "The rest of the states lies in shells that aren't named, such as most elements' outer s, or in no orbital, as between the atoms. At the lowest empty state it is so large that the named shells are a poor description. Most metals' empty p shells aren't projected on, so their neighbours' counts and shares take in part of that weight.", "The empty d shell of Cs isn't projected on, so the other atoms' shares take in part of that weight.", "These states are calculated without spin–orbit coupling, which would split Cs 5p and Sb 5p.", "The remaining notes are on the crystal's structure and ground state.", "The gap of a halide in r²SCAN is typically 25 to 35% too narrow, by our tests."], "values": {"filled_shells": {"Cs 5p": {"electrons_per_atom": 6.0, "centre_eV": -3.01, "lower_mark_eV": -3.6, "upper_mark_eV": -1.6}, "Sb 5s": {"electrons_per_atom": 0.6, "centre_eV": -6.37, "lower_mark_eV": -6.4, "upper_mark_eV": -6.3}, "Sb 5p": {"electrons_per_atom": 0.8, "centre_eV": -3.2, "lower_mark_eV": -3.6, "upper_mark_eV": -2.2}, "F 2p": {"electrons_per_atom": 5.6, "centre_eV": -1.12, "lower_mark_eV": -3.5, "upper_mark_eV": -0.1}}, "shares_within_0.3_eV_of_the_valence_band_top_percent": {"F 2p": 99, "the rest": 1}, "shares_within_0.3_eV_of_the_conduction_band_bottom_percent": {"Sb 5s": 36, "F 2p": 30, "the rest": 33}, "shares_of_the_highest_filled_state_percent": {"F 2p": 98, "the rest": 2}, "shares_of_the_lowest_empty_state_percent": {"Sb 5s": 32, "F 2p": 28, "the rest": 40}}, "structure": {"cell": {"a": 7.867, "c": 8.088}, "sites": [["Cs", "3a", 0, 0, 0], ["Sb", "3b", 0, 0, 0.5], ["F", "18f", 0.051, 0.2156, 0.6376]], "relaxed_in": "r²SCAN", "starting_structure": "a measured one from the Crystallography Open Database"}, "ground_state": {"method": "r²SCAN", "program": "our DFT code", "energy_above_hull_meV_per_atom": 0, "magnetic_order": "none"}, "notes_on_the_results": {"notes": ["The highest energy at which Cs 5p holds most of the states is −2.43 eV, and the next band begins 0.70 eV above that."]}, "run_times": {"this_property": ["Our DFT code, r²SCAN single point with density of states (8 atoms, 5×5×5 k-mesh, 11×11×11 k-mesh for the density of states): 7 s on 16 vCPUs (AMD EPYC)."]}}